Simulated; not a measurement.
{"formula": "Hg2CdSeS2", "space_group": "Cmc2_1", "property": "band gap under pressure", "method": {"name": "r²SCAN+rVV10, from cells of slightly less and more volume with the shape and atoms relaxed, at 0 K", "program": "dft", "known_error": "In our tests of r²SCAN on nine mostly stiff crystals without moments, the gap's dE/d ln V was on average 1.0 eV from the measured one and its dE/dP 7 meV per GPa, though a soft crystal's error per GPa can be many times that."}, "notes": ["The remaining notes are on the crystal's structure and ground state.", "The ground state's two gaps alone don't show whether spin–orbit coupling has inverted the bands."], "caution": "Some of these results are doubtful; see the notes after them.", "values": {"gap_slope_with_pressure_meV_per_GPa": 27.7, "gap_slope_with_log_volume_eV": -1.63, "least_direct_gap_slope_with_log_volume_eV": -1.63, "hydrostatic_bulk_modulus_GPa": 58.8}, "structure": {"cell": {"a": 12.642, "b": 7.3, "c": 6.891}, "sites": [["Hg", "8b", 0.1714, 0.1621, 0], ["Cd", "4a", 0, 0.3235, 0.4831], ["Se", "4a", 0, 0.3321, 0.8667], ["S", "8b", 0.1674, 0.1657, 0.371]], "relaxed_in": "r²SCAN+rVV10", "starting_structure": "a calculated one from the Alexandria database"}, "ground_state": {"method": "r²SCAN+rVV10", "program": "dft", "energy_above_hull_meV_per_atom": 43, "band_gap_eV": 0.25, "band_gap_with_spin_orbit_eV": 0.23, "magnetic_order": "none"}, "notes_on_the_results": {"notes": ["With 1% less and more volume (steps of 0.01 in ln V), and the shape and atoms relaxed, the pressure changes by +0.60 and −0.57 GPa, which is a bulk modulus of 58.8 GPa. Each 1% of volume changes a by 0.35%, b by 0.35% and c by 0.30%.", "The r²SCAN+rVV10 gap changes by +16 meV when squeezed and by −16 meV when stretched, so dE/d ln V is −1.63 eV and dE/dP is 27.7 meV per GPa.", "The gap stays direct, so the least direct gap has nearly the same slope.", "Spin–orbit coupling may invert the bands, and these values, which leave it out, could then be far off.", "The remaining notes are on the crystal's structure and ground state.", "In r²SCAN+rVV10, a gap as narrow as this crystal's is often half the real one, or less."]}, "run_times": {"this_property": ["r²SCAN+rVV10 relaxation in a fixed cell, 6 runs (12 atoms, 120 k-points): from 13 s (1 step) to 38 s (5 steps) on 16 vCPUs (AMD EPYC), summing to 2.6 min.", "r²SCAN+rVV10 single point with band energies, 3 runs (12 atoms, 72 k-points, bands at 84 k-points): 14 to 19 s each on 16 vCPUs (AMD EPYC), summing to 48 s.", "Together these used 54 vCPU-minutes."]}}